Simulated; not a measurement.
{"formula": "In2Ga2Ge", "space_group": "P4/mbm", "property": "optical response and colour of a metal", "method": {"name": "r²SCAN", "program": "dft", "known_error": "In our tests on 21 metals, its reflectance near 633 nm missed the measured one by 4 percentage points in the median, but by 19 to 28 in copper, TiN and AuAl₂, and in an earlier test by 38 in VN."}, "notes": ["The spectrum is that of independent particles, without local fields or spin–orbit coupling. The free electrons' damping isn't calculated, but taken as 0.1 eV. The transitions between bands are smeared by 0.1 eV, and their lifetimes, which would smooth peaks and dips, are left out.", "A reflectance is a flat surface's at normal incidence, and the colour is that of its mirror reflection in daylight. They and ε are means over polarisations. The film is free-standing and has that mean ε, and the sunlight is AM1.5G. The sphere is far smaller than the wavelength, and a value for a range is a mean over photon energy.", "The lowest plasmon is taken as the first energy at which ε₁ rises through zero with an ε₂ under 2, or under 5 if that zero is sharp. The strongest peak of energy loss can lie far higher. Over 8 eV ε₁ often grazes zero, so the plasmon can be many eV wide, and another zero could have counted. Its energy hasn't been tested against measurement."], "values": {"unscreened_plasma_energy_of_free_electrons_eV": 6.96, "least_unscreened_plasma_energy_over_polarisations_eV": 6.3, "polarisation_of_plasmon_and_onset": "across c", "lowest_plasmon_eV": 12.58, "interband_onset_eV": null, "reflectance_percent": {"450 nm": 84, "550 nm": 84, "633 nm": 85, "650 nm": 85}, "permittivity_at_633_nm": {"ε1": -38, "ε2": 25}, "interband_ε2": {"0.5 eV": 275, "0.75 eV": 136, "1 eV": 73, "1.25 eV": 60, "1.5 eV": 45, "2 eV": 23, "3 eV": 8.4, "5 eV": 2.0}, "plasmonic_quality_−ε1/ε2_at_633_nm": 1.5, "colour_CIELAB": {"L*": 93, "a*": 0, "b*": 0, "C*": 1}, "sunlight_absorbed_by_an_opaque_piece_percent": 14, "daylight_through_a_10_nm_film_percent": 11, "width_of_hyperbolic_range_eV": 0.0, "absorption_of_a_small_sphere_in_water_um2_per_um3": {"400 to 700 nm": 5.0, "700 to 1350 nm": 1.3}, "mean_interband_ε2_from_800_to_2500_nm": 103}, "structure": {"cell": {"a": 6.832, "c": 4.803}, "sites": [["In", "4g", 0.18, 0.68, 0], ["Ga", "4h", 0.366, 0.866, 0.5], ["Ge", "2b", 0, 0, 0.5]], "relaxed_in": "r²SCAN", "starting_structure": "a calculated one from the Alexandria database"}, "ground_state": {"method": "r²SCAN", "program": "dft", "energy_above_hull_meV_per_atom": 168, "magnetic_order": "none"}, "notes_on_the_results": {"notes": ["The free electrons' plasma energy is 6.96 eV (7.3 across c and 6.3 along c). The plasmon is given for light polarised across c, where the crystal conducts best. With the transitions between bands, the lowest plasmon lies at 12.58 eV, where that polarisation's ε₁ rises through zero and ε₂, with the free electrons' part, is 0.10.", "For light polarised across c, the ε₂ of the transitions between bands is already over 1 at 0.3 eV, the lowest energy that is looked at, so no onset is given. A clear window, in which it stays under 1 just above the plasmon, is looked for only where the plasmon lies under 5 eV.", "At 633 nm, depending on the polarisation, it reflects 86% across c and 82% along c, a contrast of 3 points by the unrounded values.", "The absorption of a small sphere of it in water has no strong, clear peak between 0.5 and 5 eV, but rises to 55 μm² per μm³ by 5 eV. The sphere's plasmon needs ε₁ near −3.5 and a small ε₂."]}, "run_times": {"this_property": ["r²SCAN single point with independent-particle optics (10 atoms, 300 k-points, 150-point k-mesh for the optics, 132 bands, k·p interpolation between the k-points): 76 s on 4 vCPUs (AMD EPYC)."]}}